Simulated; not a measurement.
{"formula": "Ni6BP2", "space_group": "P-62m", "property": "electric field gradients and quadrupole couplings", "method": {"name": "r²SCAN", "program": "our DFT code", "known_error": "In our tests on 74 crystals, 83 quadrupole couplings of various elements lay typically 10% from the measured ones, and within 25% four times in five, though small ones can be far off."}, "notes": ["The gradients are for atoms at rest. Vzz is the tensor's principal value of largest size. A coupling is the size of eQVzz/h, for the isotope's tabulated quadrupole moment Q (Stone, IAEA, INDC(NDS)-0833, 2021). A site's number counts its element's sites in the structure's order."], "caution": "Some of these results are doubtful; see the notes after them.", "values": {"sites": {"Ni1": {"Vzz_1e21_V_per_m2": -3.1, "asymmetry": 0.95, "isotope": "61Ni", "quadrupole_coupling_size_MHz": 12.1, "highest_NQR_line_MHz": 6.92}, "Ni2": {"Vzz_1e21_V_per_m2": 1.21, "asymmetry": 0.65, "isotope": "61Ni", "quadrupole_coupling_size_MHz": 4.75, "highest_NQR_line_MHz": 2.54}, "B": {"Vzz_1e21_V_per_m2": -0.38, "asymmetry": 0.0, "Vzz_axis": "along c", "isotope": "11B", "quadrupole_coupling_size_MHz": 0.37, "highest_NQR_line_MHz": 0.185}, "P": {"Vzz_1e21_V_per_m2": 2.26, "asymmetry": 0.0}}}, "structure": {"cell": {"a": 5.755, "c": 3.131}, "sites": [["Ni", "3f", 0.3902, 0, 0], ["Ni", "3g", 0.7495, 0, 0.5], ["B", "1a", 0, 0, 0], ["P", "2d", "1/3", "2/3", 0.5]], "relaxed_in": "r²SCAN", "starting_structure": "a guess, made by putting other elements into another crystal's structure, and relaxing or resizing it with learned potentials"}, "ground_state": {"method": "r²SCAN", "program": "our DFT code", "energy_above_hull_meV_per_atom": 0, "magnetic_order": "none"}, "notes_on_the_results": {"notes": ["By Löwdin's projections, B's p orbital along the axis of Vzz holds 0.98 electrons, and the two across it 0.97 each on average. These counts move charge from anions to cations, so they compare only between sites with like neighbours, and to about 0.03 electron. In our tests an imbalance of under 0.2 electron followed the gradient poorly.", "The gradient at Ni1 and Ni2 is less sure than the known error says. In our repeats of gradients over 0.3 × 10²¹ V/m² that passed our other checks, our DFT code's and VASP's sizes differed by over a quarter at 17 of 48 sites of Ni and 12 of 44 of Ir, against 4% of all others.", "At Ni1, Ni2 and P, a coarser mesh of k-points may change the gradient by up to a quarter, or by 0.04 × 10²¹ V/m² where it is small.", "Where the asymmetry is near 1, Vzz's sign and axis say little."]}, "run_times": {"this_property": ["Our DFT code, r²SCAN single point with electric field gradients (9 atoms, 5,096 k-points): 24 s on 16 vCPUs (AMD EPYC).", "Our DFT code, r²SCAN single point with electric field gradients (9 atoms, 2,420 k-points): 43 s on 4 vCPUs (AMD EPYC).", "Our DFT code, r²SCAN single point (9 atoms, 1,296 k-points): 42 s on 4 vCPUs (AMD EPYC).", "Together these used 12 vCPU-minutes."]}}